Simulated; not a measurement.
{"material": "amorphous SiO₂/largely crystalline HfO₂ with an oxide layer of 75% Zr and 25% Gd", "family": "dipole layers between amorphous silica and largely crystalline hafnia", "design": {"dopant": "Gd", "codopant": "Zr", "share": 75}, "added_cations_1e14_per_cm2": {"Gd": 1.81, "Zr": 5.44}, "method": "Learned potentials made this structure. NEP89 quenched the two films, and PET-MAD relaxed them, and then, with every mass set to 25 u, melted the middle of the stack at 5000 K, held it at 3200 K for 4.5 ps, cooled it to 1400 K in 9 ps and then to 100 K, and relaxed it. r²SCAN in VASP at 420 eV (PAW, Γ point, dipole correction) then relaxed it for up to 12 steps, towards 0.12 eV/Å. Atoms tagged 0 stayed where the potentials put them, and those tagged 2 moved as one body. A threshold shift is the vacuum step of a blank, which is the same stack with a layer of HfO₂, less this stack's. The learned potential is poor for open 4f shells, so it melted Y in place of Gd, and only the DFT relaxation tells the two apart. There Gd is trivalent, with its 4f electrons held in the core, so their levels are left out of the gap. Our DFT code has no PAW file of Eu, Gd or Yb with 4f in the core, so VASP calculated these cells. The undoped ones are our DFT code's.", "check_against_measurements": "This method missed its check: for six elements, differences between mean shifts were 0.32 V off, where 0.25 was allowed and predicting no change gives 0.44. That supports a large change's direction, and not its size. The other quantities are unchecked. Measured with Gd alone, in other stacks: about −0.35 V from a cap of unknown dose, though +0.11 V without the gate's silicon overlayer (Caraveo-Frescas et al., Applied Physics Letters, 2012). No measured shift was compared for Zr.", "limits": "There is no silicon channel, gate metal or fixed charge, and the layer was put at the interface by hand. The potentials have no explicit long-range electrostatics. PET-MAD's energies favour large dipoles more than r²SCAN's do, so it probably exaggerates differences between layers. The slab's free faces can set its gap. The melt's height is fixed by an assumed volume for each oxide, which the added thickness mostly repeats.", "note": "This is one small glass. Its step scatters from glass to glass by 0.6 to 1.2 V, depending on the layer, so only the mean of many is a prediction. A state's shares are of its weight inside VASP's PAW spheres, and another division would give other shares.", "zero_of_the_shifts": "The blank only adds HfO₂ to HfO₂, which should shift nothing, yet its vacuum step lies 0.26 ± 0.05 V from that of the stack with no layer, for an unknown cause. So the zero of these shifts is unsure by about that much, and those from the blank were mostly more negative than the measured ones. This layer's mean shift is negative from the blank and positive from the stack with no layer, so the calculation doesn't show which way it moves a threshold.", "threshold_shift_of_all_cells_V": {"mean": -0.094, "standard_error": 0.072, "cells": 128, "mean_from_the_stack_with_no_layer": 0.171}, "r2SCAN": {"vacuum_step_hafnia_less_silica_eV": -0.957, "slab_gap_eV": 4.034, "highest_filled_state_shares": {"Si": 0.0, "O": 0.91, "Hf": 0.08, "Zr": 0.01, "Gd": 0.0}, "lowest_empty_state_shares": {"Si": 0.0, "O": 0.11, "Hf": 0.11, "Zr": 0.76, "Gd": 0.01}, "threshold_shift_V": -1.135, "largest_force_left_eV_per_angstrom": 0.528, "dopants": {"Gd": {"effective_coordination_number": 5.93, "oxygen_bond_angstrom": 2.347, "share_of_its_oxygens_on_Si": 0.2, "share_of_its_oxygens_on_Hf": 0.7}, "Zr": {"effective_coordination_number": 4.98, "oxygen_bond_angstrom": 2.073, "share_of_its_oxygens_on_Si": 0.23, "share_of_its_oxygens_on_Hf": 0.69}}, "Si_O_Si_bridges": 44, "oxygens_on_one_Si": 8, "O_O_bonds": 0}, "structure_from_the_learned_potentials": {"cell_angstrom": [10.5, 10.5, 29.0], "elements": "Si O Si Si Si O O O O Si O O Si O O O O O Si O O Si O O Si Si O Si O Si O O O O Si O O Si O Si O O O Si Si O Si Si Si O Si O O O Si O O O O O O O O Si O O O O O Si O O O Hf Hf Hf Hf Hf Hf O Hf O Hf O O O O O Hf Hf O O O O Hf O O O Hf O O O O O Hf O O O O Hf Hf Hf Hf O O O O O O O O Hf O Hf O O O Hf O O O O Hf O O O O Hf O Hf O O Hf O Zr O O Zr O Zr Zr O O O O O Zr O O O O O Gd Zr O Gd O", "tags": "11110110001110111110001100100110001001000111100100111100011001000011011112122121111121212221122221111212121121221211221111211221112211222222122211111111111111111111111", "positions_angstrom": [[1.253, 10.188, 12.852], [1.37, 0.642, 11.532], [6.14, 7.555, 11.821], [2.731, 7.98, 9.292], [8.864, 7.868, 6.286], [7.393, 2.293, 11.549], [2.737, 7.196, 13.539], [5.533, 2.681, 6.623], [7.373, 4.471, 5.983], [2.384, 2.802, 8.839], [2.188, 7.789, 10.88], [9.125, 3.853, 10.2], [5.005, 4.738, 11.702], [10.433, 10.126, 8.514], [5.179, 3.174, 12.135], [8.81, 1.236, 9.715], [9.452, 7.679, 10.113], [3.319, 1.696, 9.583], [8.047, 7.42, 9.378], [9.747, 3.645, 5.334], [7.304, 3.575, 8.427], [9.928, 2.061, 5.714], [6.055, 5.919, 12.235], [1.937, 6.794, 16.103], [4.35, 5.27, 8.743], [6.373, 3.944, 7.134], [3.501, 9.447, 9.402], [0.784, 9.171, 7.502], [3.167, 4.187, 8.624], [1.991, 4.663, 12.598], [1.885, 3.064, 12.433], [6.188, 0.344, 5.604], [8.029, 0.079, 7.45], [1.421, 7.861, 8.187], [1.003, 2.196, 11.4], [2.064, 2.247, 7.375], [4.922, 0.519, 7.957], [5.928, 1.701, 11.948], [10.311, 8.581, 6.365], [8.949, 4.845, 6.116], [3.718, 6.763, 8.822], [1.733, 4.943, 14.238], [0.82, 0.472, 14.196], [8.473, 4.546, 8.93], [4.29, 0.416, 9.458], [1.906, 10.106, 6.819], [2.13, 1.106, 6.242], [8.791, 2.402, 10.819], [5.07, 1.144, 6.457], [5.334, 5.141, 7.474], [3.104, 8.136, 12.265], [4.584, 7.99, 11.697], [5.296, 0.705, 10.765], [7.717, 5.854, 9.407], [7.746, 10.481, 5.844], [3.649, 1.097, 5.658], [9.071, 6.394, 5.611], [5.125, 4.888, 10.1], [3.565, 3.409, 18.241], [9.815, 1.931, 7.343], [0.899, 1.515, 5.243], [2.8, 9.608, 12.868], [9.45, 4.824, 7.673], [9.256, 0.728, 8.282], [8.181, 7.773, 7.771], [7.981, 8.925, 5.404], [3.497, 5.101, 12.177], [6.204, 1.046, 13.405], [8.751, 1.072, 5.127], [2.684, 6.203, 14.825], [6.839, 7.948, 10.377], [1.137, 2.821, 9.889], [7.602, 7.784, 15.629], [7.08, 9.14, 23.444], [5.378, 7.532, 18.579], [8.83, 6.556, 22.345], [5.327, 1.304, 22.343], [3.574, 4.926, 19.754], [5.327, 6.553, 22.346], [8.818, 6.24, 20.248], [7.141, 4.969, 19.729], [0.284, 8.926, 12.634], [8.726, 2.35, 18.436], [1.946, 6.281, 20.178], [1.826, 10.435, 23.814], [0.212, 3.814, 18.072], [0.082, 5.147, 21.866], [1.792, 3.831, 19.99], [0.079, 9.143, 23.445], [1.827, 6.554, 22.35], [0.075, 10.396, 21.861], [1.884, 1.054, 20.154], [7.088, 6.288, 18.159], [3.576, 10.392, 21.859], [0.079, 3.89, 23.447], [7.079, 2.417, 22.055], [1.826, 2.741, 23.87], [5.333, 6.339, 20.238], [8.119, 5.887, 14.69], [5.307, 9.011, 20.018], [7.073, 1.08, 18.286], [8.83, 7.992, 23.872], [8.785, 1.064, 20.193], [5.327, 10.433, 23.815], [7.097, 10.088, 19.676], [0.079, 7.673, 22.055], [4.386, 5.777, 17.951], [8.37, 0.205, 15.123], [8.826, 10.433, 23.819], [3.498, 9.975, 19.736], [8.829, 1.305, 22.344], [3.579, 9.14, 23.443], [10.444, 10.22, 19.809], [1.828, 7.994, 23.873], [3.702, 0.798, 18.164], [1.684, 2.047, 16.406], [7.08, 10.39, 21.859], [3.577, 7.666, 22.057], [5.044, 10.022, 15.565], [0.078, 6.859, 18.325], [5.276, 0.993, 20.211], [5.339, 2.266, 18.652], [0.078, 2.424, 22.052], [1.752, 2.424, 18.554], [4.068, 5.488, 15.18], [7.079, 7.667, 22.056], [8.825, 5.182, 23.816], [1.551, 8.152, 17.553], [6.872, 3.587, 18.009], [8.822, 3.798, 19.778], [5.328, 2.741, 23.869], [3.574, 5.14, 21.863], [0.139, 5.276, 19.694], [5.356, 3.773, 20.032], [7.076, 5.141, 21.861], [3.577, 2.418, 22.055], [5.326, 5.182, 23.819], [3.577, 3.889, 23.446], [8.83, 2.741, 23.872], [1.825, 1.306, 22.341], [10.493, 1.057, 18.254], [5.328, 7.992, 23.87], [7.078, 3.888, 23.444], [1.828, 5.184, 23.826], [8.665, 7.591, 17.596], [0.902, 5.492, 11.795], [8.901, 9.024, 19.491], [10.318, 7.189, 11.818], [1.572, 9.12, 19.432], [5.108, 4.456, 16.508], [3.552, 0.673, 16.167], [9.323, 5.926, 16.244], [4.961, 2.398, 16.341], [6.893, 8.814, 18.032], [6.643, 4.541, 15.242], [9.96, 2.239, 11.904], [6.835, 9.5, 14.732], [6.737, 8.424, 13.037], [8.951, 6.611, 13.042], [3.581, 8.439, 18.194], [1.972, 9.898, 16.447], [9.253, 2.28, 16.375], [7.637, 2.434, 14.792], [0.027, 0.427, 16.067], [10.151, 9.069, 16.964], [0.113, 4.081, 15.856], [9.039, 4.041, 14.349]]}, "structure_after_r2SCAN": {"cell_angstrom": [10.5, 10.5, 29.0], "elements": "Si O Si Si Si O O O O Si O O Si O O O O O Si O O Si O O Si Si O Si O Si O O O O Si O O Si O Si O O O Si Si O Si Si Si O Si O O O Si O O O O O O O O Si O O O O O Si O O O Hf Hf Hf Hf Hf Hf O Hf O Hf O O O O O Hf Hf O O O O Hf O O O Hf O O O O O Hf O O O O Hf Hf Hf Hf O O O O O O O O Hf O Hf O O O Hf O O O O Hf O O O O Hf O Hf O O Hf O Zr O O Zr O Zr Zr O O O O O Zr O O O O O Gd Zr O Gd O", "tags": "11110110001110111110001100100110001001000111100100111100011001000011011112122121111121212221122221111212121121221211221111211221112211222222122211111111111111111111111", "positions_angstrom": [[1.376, 10.116, 12.631], [1.454, 0.493, 11.255], [6.25, 7.521, 11.791], [2.748, 7.99, 9.241], [8.864, 7.868, 6.286], [7.488, 2.06, 11.793], [2.923, 7.186, 13.351], [5.533, 2.681, 6.623], [7.373, 4.471, 5.983], [2.384, 2.802, 8.839], [2.263, 7.798, 10.828], [9.051, 3.734, 10.25], [5.083, 4.733, 11.578], [10.433, 10.126, 8.514], [5.256, 3.177, 11.958], [8.715, 1.182, 9.7], [9.593, 7.759, 9.998], [3.326, 1.713, 9.591], [8.15, 7.422, 9.372], [9.747, 3.645, 5.334], [7.304, 3.575, 8.427], [9.928, 2.061, 5.714], [6.099, 5.89, 12.172], [2.237, 6.526, 15.8], [4.35, 5.27, 8.743], [6.373, 3.944, 7.134], [3.493, 9.459, 9.351], [0.784, 9.171, 7.502], [3.167, 4.187, 8.624], [2.025, 4.57, 12.197], [1.978, 2.951, 12.206], [6.188, 0.344, 5.604], [8.029, 0.079, 7.45], [1.421, 7.861, 8.187], [1.043, 2.049, 11.246], [2.064, 2.247, 7.375], [4.922, 0.519, 7.957], [5.883, 1.651, 11.928], [10.311, 8.581, 6.365], [8.949, 4.845, 6.116], [3.718, 6.763, 8.822], [1.71, 4.951, 13.788], [0.939, 0.522, 13.872], [8.508, 4.494, 8.961], [4.284, 0.418, 9.439], [1.906, 10.106, 6.819], [2.13, 1.106, 6.242], [8.781, 2.277, 10.876], [5.07, 1.144, 6.457], [5.334, 5.141, 7.474], [3.258, 8.166, 12.134], [4.72, 8.012, 11.552], [5.326, 0.69, 10.694], [7.887, 5.848, 9.497], [7.746, 10.481, 5.844], [3.649, 1.097, 5.658], [9.071, 6.394, 5.611], [5.265, 4.905, 9.994], [3.94, 3.262, 17.607], [9.815, 1.931, 7.343], [0.899, 1.515, 5.243], [2.963, 9.642, 12.742], [9.45, 4.824, 7.673], [9.256, 0.728, 8.282], [8.181, 7.773, 7.771], [7.981, 8.925, 5.404], [3.525, 5.067, 11.867], [5.866, 1.039, 13.409], [8.751, 1.072, 5.127], [2.806, 6.009, 14.432], [6.975, 7.948, 10.381], [1.071, 2.765, 9.775], [8.02, 7.351, 15.384], [7.431, 8.922, 22.812], [5.685, 7.354, 18.015], [9.181, 6.338, 21.713], [5.679, 1.086, 21.711], [3.913, 4.74, 19.155], [5.679, 6.335, 21.714], [9.145, 6.075, 19.51], [7.468, 4.724, 19.143], [0.483, 8.793, 12.553], [9.107, 2.172, 17.99], [2.319, 6.054, 19.587], [2.178, 10.217, 23.182], [0.5, 3.509, 17.573], [0.434, 4.929, 21.234], [2.18, 3.61, 19.373], [0.43, 8.924, 22.813], [2.179, 6.336, 21.718], [0.426, 10.178, 21.229], [2.244, 0.845, 19.564], [7.318, 6.07, 17.648], [3.928, 10.173, 21.227], [0.43, 3.672, 22.815], [7.431, 2.199, 21.423], [2.177, 2.522, 23.238], [5.64, 6.118, 19.639], [8.374, 5.552, 14.401], [5.656, 8.805, 19.438], [7.443, 0.851, 17.7], [9.181, 7.773, 23.24], [9.143, 0.835, 19.606], [5.679, 10.214, 23.184], [7.396, 9.882, 19.082], [0.431, 7.455, 21.423], [4.626, 5.665, 17.357], [8.604, -0.127, 14.884], [9.178, 10.215, 23.188], [3.837, 9.801, 19.146], [9.181, 1.087, 21.712], [3.93, 8.922, 22.811], [10.741, 9.947, 19.206], [2.18, 7.776, 23.241], [3.981, 0.65, 17.591], [2.099, 1.946, 15.897], [7.432, 10.172, 21.227], [3.929, 7.448, 21.426], [5.255, 9.642, 15.418], [0.506, 6.592, 17.848], [5.63, 0.772, 19.584], [5.726, 2.046, 18.035], [0.429, 2.206, 21.42], [2.138, 2.184, 17.967], [4.124, 5.108, 14.563], [7.431, 7.449, 21.424], [9.177, 4.964, 23.184], [1.889, 7.975, 17.114], [7.359, 3.322, 17.527], [9.199, 3.612, 19.336], [5.68, 2.522, 23.237], [3.926, 4.921, 21.231], [0.513, 4.978, 19.114], [5.692, 3.561, 19.392], [7.427, 4.923, 21.229], [3.929, 2.199, 21.424], [5.678, 4.964, 23.187], [3.928, 3.671, 22.814], [9.181, 2.523, 23.24], [2.177, 1.088, 21.709], [10.873, 0.826, 17.715], [5.68, 7.774, 23.238], [7.43, 3.67, 22.812], [2.18, 4.965, 23.194], [9.07, 7.178, 17.334], [0.979, 5.36, 11.307], [9.15, 8.787, 19.016], [10.48, 7.102, 11.617], [1.912, 8.907, 18.966], [5.142, 4.25, 15.991], [3.781, 0.447, 15.561], [9.637, 5.493, 15.924], [5.464, 2.158, 15.862], [7.173, 8.648, 17.376], [6.763, 4.416, 14.883], [10.044, 2.042, 11.831], [7.12, 9.047, 14.916], [6.834, 8.283, 13.064], [9.133, 6.429, 12.779], [3.894, 8.284, 17.674], [2.214, 9.691, 15.929], [9.493, 1.979, 15.953], [7.55, 2.175, 14.657], [0.123, 0.142, 15.666], [10.453, 8.816, 16.678], [0.38, 3.656, 15.298], [9.095, 3.702, 13.98]]}, "run_times": ["melt and quench of 2 cells with the learned potential PET-MAD, 64 runs (167 atoms): 2,199 to 8,080 s each on 4 vCPUs (AMD EPYC, Intel Xeon).", "r²SCAN relaxation in VASP, 128 runs (167 atoms): 835 to 5,429 s each on 16 vCPUs (AMD EPYC, Intel Xeon).", "HSE06 single point in VASP, 4 runs (167 atoms): 1,705 to 3,071 s each on 16 vCPUs (AMD EPYC, Intel Xeon)."]}